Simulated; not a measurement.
{"material": "Cu₅Sn₄", "family": "alloyed compounds of solder joints and wire bonds", "design": {"compound": "Cu5Sn4", "pad_additive": "none", "pad_percent": 20, "solder_additive": "none", "solder_percent": 30}, "formula": "Cu5Sn4", "started_from": "a structure of the plain compound from a list of calculated crystals, which a learned potential may have relaxed", "space_group_of_that_start": "C2", "method": "r²SCAN, at 0 K, with the cell and atoms relaxed and without spin–orbit coupling", "check_against_measurements": {"summary": "For plain compounds the change of volume passed its check against diffraction, where differences between two missed by 1.6 percentage points (root mean square, 106 crystals), or 2.1 for those of Fe and Co (19). So did an additive's effect on it in alloys without Fe or Co, missing by 0.8 in 10 series. The heat was compared with calorimetry on 52 crystals, and on 11 additions, whose effects it missed by 3.7 kJ for each mole of atoms, against a bar of 2.5, and the energy above rivals is unchecked.", "properties": {"change of volume": {"bar": "missed, with an error in an additive's effect of 1.01 percentage points in alloys with Fe or Co, the only ones that missed, against a bar of 1 and 1.7 for predicting no change", "least_change_taken_as_resolved": "2.2 percentage points"}, "heat of reaction": {"bar": "missed, with an error in a change of 11 kJ for each mole of atoms, against a bar of 8 and 27 for predicting no change", "least_change_taken_as_resolved": "11.1 kJ/mol of atoms"}}}, "warnings": "The compound is in the lowest of the ordered structures that were tried, which isn't always the one that is known, and it may form only when hot or under pressure. Most measured compounds of Cu, Ni, Fe and Co give out more heat than is calculated, so a positive heat needn't mean that one doesn't form. The rivals are the elements and a list of binary compounds, calculated in the same way, with no solid solutions or ternary compounds. Phonons aren't tested.", "volume_change_on_forming_from_the_solid_elements_percent": -6.04, "heat_of_formation_kJ_per_mole_of_atoms": -2.82, "energy_above_its_rivals_kJ_per_mole_of_atoms": 1.63, "rivals_lowest_mixture_by_shares_of_the_atoms": {"Cu": 0.111, "CuSn": 0.889}, "largest_move_of_an_atom_on_relaxing_angstrom": 0.03, "largest_strain_of_the_cells_shape_percent": 0.1, "passes_the_test_of_stability": true, "test_of_stability": "On relaxing, no atom moves by over 0.6 Å and the cell's shape strains by at most 12%. The crystal also lies at most 5 kJ for each mole of atoms above its rivals, or, if the compound without additives already lies above its own rivals, at most 5 kJ more than that.", "volume_cubic_angstrom_per_atom": 17.482, "density_g_per_cm3": 8.365, "structure_before_relaxing": {"cell_angstrom": [[6.42, -3.7002, 0.0], [6.42, 3.7002, 0.0], [-0.0982, 0.0, 10.2722]], "symbols": ["Cu", "Cu", "Cu", "Cu", "Cu", "Cu", "Cu", "Cu", "Cu", "Cu", "Cu", "Cu", "Cu", "Cu", "Cu", "Sn", "Sn", "Sn", "Sn", "Sn", "Sn", "Sn", "Sn", "Sn", "Sn", "Sn", "Sn"], "fractional_positions": [[0.32092, 0.67908, 0.0], [0.97927, 0.00331, 0.37663], [0.99669, 0.02073, 0.62337], [0.99636, 0.98901, 0.12533], [0.01099, 0.00364, 0.87467], [0.97402, 0.68583, 0.25008], [0.31417, 0.02598, 0.74992], [0.66216, 0.68824, 0.37706], [0.31176, 0.33784, 0.62294], [0.64706, 0.68646, 0.12528], [0.31354, 0.35294, 0.87472], [0.29863, 0.38073, 0.12536], [0.61927, 0.70137, 0.87464], [0.29411, 0.36816, 0.37626], [0.63184, 0.70589, 0.62374], [0.67828, 0.32172, 0.0], [0.65138, 0.34862, 0.5], [0.62235, 0.05179, 0.24968], [0.94821, 0.37765, 0.75032], [0.31383, 0.04447, 0.01943], [0.95553, 0.68617, 0.98057], [0.31209, 0.02528, 0.48002], [0.97472, 0.68791, 0.51998], [0.34171, 0.67776, 0.26952], [0.32224, 0.65829, 0.73048], [0.96978, 0.32859, 0.24983], [0.67141, 0.03022, 0.75017]]}, "structure_after_relaxing": {"cell_angstrom": [[6.3413, -3.6587, 0.0021], [6.3413, 3.6587, 0.0021], [-0.0937, 0.0, 10.1719]], "symbols": ["Cu", "Cu", "Cu", "Cu", "Cu", "Cu", "Cu", "Cu", "Cu", "Cu", "Cu", "Cu", "Cu", "Cu", "Cu", "Sn", "Sn", "Sn", "Sn", "Sn", "Sn", "Sn", "Sn", "Sn", "Sn", "Sn", "Sn"], "fractional_positions": [[0.32078, 0.67922, 0.0], [0.97795, 0.00638, 0.37655], [0.99362, 0.02205, 0.62345], [0.99493, 0.99094, 0.12557], [0.00906, 0.00507, 0.87443], [0.97355, 0.68601, 0.25126], [0.31399, 0.02645, 0.74874], [0.66101, 0.6866, 0.3767], [0.3134, 0.33899, 0.6233], [0.64657, 0.68534, 0.12569], [0.31466, 0.35343, 0.87431], [0.29916, 0.37967, 0.12552], [0.62033, 0.70084, 0.87448], [0.29793, 0.36647, 0.37645], [0.63353, 0.70207, 0.62355], [0.67704, 0.32296, 0.0], [0.65037, 0.34963, 0.5], [0.62265, 0.04892, 0.24851], [0.95108, 0.37735, 0.75149], [0.31411, 0.04327, 0.01855], [0.95673, 0.68589, 0.98145], [0.31273, 0.02421, 0.48014], [0.97579, 0.68727, 0.51986], [0.33778, 0.68052, 0.26865], [0.31948, 0.66222, 0.73135], [0.97306, 0.32898, 0.24897], [0.67102, 0.02694, 0.75103]]}, "unused_percentage": "Where the design's additive is \"none\", nothing is added, and the percentage beside it has no effect.", "run_times": ["r²SCAN relaxation of the cell, 2 runs (27 atoms): 214 to 970 s each on 16 vCPUs (AMD EPYC, Intel Xeon).", "r²SCAN bands in the DFT code (27 atoms): 224 s on 16 vCPUs (Intel Xeon)."]}